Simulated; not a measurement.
{"formula": "Hf3FeCo8", "space_group": "R3m", "property": "Bader charges", "method": {"name": "r²SCAN, with Bader's analysis of the density", "program": "our DFT code", "known_error": "In our tests on over 100 crystals, our DFT code's and VASP's mean charges of an element differed by 0.01 e in the median, and by about 0.3 e at most, in perchlorates, where our DFT code's match a calculation with all the electrons."}, "notes": ["Sites are numbered by element in the order of the structure's list, and are given only where an element's atoms differ by 0.05 e or more.", "A Bader charge is not an oxidation state: in a salt it's usually smaller, and in an alloy it also counts how the atoms share the space.", "Our own script averages the atoms' charges, and gives any maximum of the density on a bond between two like atoms of a non-metal or metalloid to those atoms.", "Electrons between the atoms, as in an electride, count as an atom's unless the density has a maximum there.", "The values leave out spin–orbit coupling.", "The remaining notes are on the crystal's structure and ground state.", "r²SCAN puts the magnetic metals Cr, Fe and Co too low in energy beside many of their compounds, so one that has been made can seem unstable, most of all where that element is among its competing phases.", "r²SCAN can give a metal moments that are too large, or that the real one lacks, and can choose the wrong order."], "structure": {"cell": {"a": 4.809, "c": 23.612}, "sites": [["Hf", "3a", 0, 0, 0], ["Hf", "3a", 0, 0, 0.1276], ["Hf", "3a", 0, 0, 0.5104], ["Fe", "3a", 0, 0, 0.6312], ["Co", "3a", 0, 0, 0.3164], ["Co", "3a", 0, 0, 0.8163], ["Co", "9b", 0.1672, 0.8328, 0.3991], ["Co", "9b", 0.1662, 0.8338, 0.9007]], "relaxed_in": "r²SCAN", "starting_structure": "a calculated one from the Alexandria database"}, "values": {"mean_charges_e": {"Hf": 1.48, "Fe": 0.16, "Co": -0.57}, "charges_of_unlike_sites_e": {"Hf1": 1.53, "Hf2": 1.43, "Hf3": 1.46, "Co1": -0.45, "Co2": -0.68, "Co3": -0.6, "Co4": -0.55}, "mean_basin_volumes_Å3": {"Hf": 13.3, "Fe": 13.2, "Co": 13.1}}, "ground_state": {"method": "r²SCAN", "program": "our DFT code", "energy_above_hull_meV_per_atom": 47, "magnetic_order": "ferromagnetic"}, "run_times": {"this_property": ["Our DFT code, r²SCAN single point with Bader charges (12 atoms, 500 k-points, spin-polarised): 72 s on 16 vCPUs (AMD EPYC)."]}}